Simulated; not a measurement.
{"step": "NH* → H* + N*", "face": "TaSi₂(10-12)", "about": "Part of a network of reactions for the thermal atomic layer deposition of TaSi2 on itself. The slab was cut from the crystal at rev-vdW-DF2's lattice (a = 4.800, c = 6.586 Å), and is 7.6 Å thick, with its lowest 52% of atoms held and Si outermost. In rev-vdW-DF2 it had the lowest surface energy of 24 endings of 6 low-index faces that aren't polar, each in its smallest cell, at chemical potentials midway between those of the film's equilibria with its two neighbouring solids. In rev-vdW-DF2's tests of this slab with Cl, CO and an adatom, a finer k-mesh than the energies' moved an energy of adsorption by up to 0.009 eV (0.6%), a wider cell (where the site was the same) by 0.01 eV (0.7%), and more held layers by 0.06 eV (3.8%), where the percentages are of those energies' mean size.", "method": "Plane-wave PAW DFT in our DFT code. rev-vdW-DF2 made the structures and vibrations, from starts that learned potentials proposed, and r²SCAN+rVV10, optB88-vdW and RPBE are single points on those structures. optB88-vdW is close kin to rev-vdW-DF2, so their agreement shows little, and RPBE has no dispersion, so it binds large fragments too weakly. A star marks what is adsorbed. Each fragment is alone in its cell on a clean face, where a film that grows is crowded and rough. Energies are electronic, with no zero-point energy unless they say so. The slab is Ta27Si60, with its lowest 45 atoms held, in a cell of 1.53 nm² by 22.5 Å, with a dipole correction. Its k-mesh is 2×2 shifted for structures and 3×3 shifted for energies, which are extrapolated from a Gaussian smearing of 0.2 eV. Each energy had a search for lower electronic states. rev-vdW-DF2's also tested for a magnet, and the other methods have spin only where it found one. Wavenumbers are with the slab held still, so by the reduced mass the stretch of a bond to one of its atoms is too low, by up to about half where that atom is much the lighter. Reactants and products are each at their lowest found, and apart, from runs that aren't among those timed here. Atoms count as bonded within 1.22 times the sum of their covalent radii plus 0.1 Å, and hollows of different stacking aren't told apart.", "search": "The learned potential PET-MAD began 18 scans and 40 guesses with the bonds half made, and refined the lowest, which it also tried at 24 other places. Another learned potential climbed from 32 copies of the lowest tops. DFT tried 1 of the lowest paths, and a lower one may exist. Moves between sites and conformers are taken to be faster than the step. One calculator jumped between all these structures, which is the likely cause of any warning on its trajectory's energy.", "known_errors": ["Against 15 barriers of small molecules on Ru, Rh, Ir and NiAl, derived from measurements (three are those of functionals that match molecular beams, one of them RPBE), the mean absolute error was 0.41 eV (46% of the mean size) in rev-vdW-DF2, 0.50 (55%) in r²SCAN+rVV10, 0.35 (39%) in optB88-vdW and 0.16 (18%) in RPBE. On average rev-vdW-DF2 put the 7 from the gas 0.56 eV (77%) too low, the 5 splittings on the surface 0.29 eV (31%) too low and the 3 recombinations 0.28 eV (22%) too high. In rev-vdW-DF2, 29 differences between them of over 0.2 eV (0.87 on average) were 58% off, and 86% had the right sign. So rev-vdW-DF2 missed our pass mark (0.2 eV and 25%, with differences under 50% off and 85% right in sign). RPBE met it. Trends between faces are barely tested. No measured case had a halogen, a precursor or a large ligand, or was on Mo or a silicide.", "A random 162 steps were searched again on PET-MAD alone, about three times as hard and from another seed. In rev-vdW-DF2 its top was over 0.1 eV lower (about 14% of a typical barrier) in 24, and that much higher in 11. Only 10 of the lower ones were converged saddles that lead to the products, and those were at most 0.5 eV lower.", "As a test of the program alone, VASP made r²SCAN+rVV10 single points on the same structures for 1099 steps of smaller fragments without spin. Its barriers differed from our DFT code's by a mean 0.004 eV (0.6% of their mean size), and by at most 0.03."], "outcome": "The top is a saddle that was converged on DFT's forces, with a negative curvature along its mode. DFT relaxations from its two sides gave the structures before and after it. Those could stop at 0.05 eV/Å, so either may be a shelf and no true minimum.", "top_above_the_reactants_eV": {"rev-vdW-DF2": 1.46, "r²SCAN+rVV10": 1.57, "optB88-vdW": 1.51, "RPBE": 1.52, "range": "0.11 eV, 7% of their mean size (0.11 eV without RPBE)"}, "reaction_energy_eV": {"rev-vdW-DF2": 0.22, "r²SCAN+rVV10": 0.23, "optB88-vdW": 0.22, "RPBE": 0.3, "range": "0.08 eV, 33% of their mean size (0.01 eV without RPBE)", "signs": "agree"}, "rates": {"about": "By transition-state theory, at kT/h over the highest in free energy of the top and the two sides, with no tunnelling, diffusion or count of equivalent paths. Where two fragments meet, a constant is per site, and is to be multiplied by both coverages. The adsorbate's atoms vibrate harmonically on a rigid slab, with imaginary modes and those under 50 cm⁻¹ raised to that, which understates the entropy of what is loosely bound.", "°C": [200, 300, 400], "forward": {"rev-vdW-DF2_zero_point_change_to_the_top_eV": -0.18, "rev-vdW-DF2_prefactor_over_the_top_at_300_°C_per_s": "1.0e+13", "log10_rate_constant_per_s": {"rev-vdW-DF2": [-0.7, 1.7, 3.4], "r²SCAN+rVV10": [-1.9, 0.7, 2.6], "optB88-vdW": [-1.3, 1.3, 3.1], "RPBE": [-1.3, 1.3, 3.1], "range": [1.2, 1.0, 0.8], "range_without_RPBE": [1.2, 1.0, 0.8]}}, "backward": {"rev-vdW-DF2_zero_point_change_to_the_top_eV": -0.06, "rev-vdW-DF2_prefactor_over_the_top_at_300_°C_per_s": "1.0e+13", "log10_rate_constant_per_s": {"rev-vdW-DF2": [0.3, 2.6, 4.2], "r²SCAN+rVV10": [-0.8, 1.7, 3.4], "optB88-vdW": [-0.2, 2.1, 3.8], "RPBE": [0.7, 2.9, 4.4], "range": [1.5, 1.2, 1.0], "range_without_RPBE": [1.1, 0.9, 0.8]}}}, "in_rev-vdW-DF2": {"apart": {"NH*": "N to 1 Si and 2 Ta", "H*": "H to 1 Si and 1 Ta", "N*": "N to 1 Si and 2 Ta"}, "along_the_path": {"before": {"eV_against_the_top_on_the_structures_mesh": -1.46, "parting_N1–H2_Å": 1.02, "bonded": "N to 1 Si and 2 Ta"}, "top": {"eV_against_the_top_on_the_structures_mesh": 0.0, "parting_N1–H2_Å": 1.5, "bonded": "N to 1 Si and 2 Ta; H to 1 Ta"}, "after": {"eV_against_the_top_on_the_structures_mesh": -0.92, "parting_N1–H2_Å": 2.68, "bonded": "N to 1 Si and 2 Ta; H to 1 Si and 1 Ta"}}, "at_the_top": {"bonds_to_the_slab_Å": {"N1–Si(s)": [1.79], "N1–Ta(s)": [2.07, 2.19], "H2–Ta(s)": [1.94]}, "bader_charge_e": -1.61, "bader_charges_e": {"N1": -1.62, "H2": 0.01}, "work_function_eV": {"clean": 4.94, "with_it": 4.9}, "d_band_centre_of_the_bonded_atoms_when_clean_eV": 0.59, "largest_move_of_a_slab_atom_Å": 0.69, "wavenumbers_cm-1": "1436i 369 415 588 721 1369", "structure_Å": "N1 0.00 0.00 -0.09; H2 -0.22 1.48 0.02; Ta(s) -1.21 1.05 -1.59; Ta(s) 1.77 -0.10 -1.17; Si(s) -1.23 -1.30 -0.12"}}, "notes_on_the_results": {"doubts": ["NH* moves an atom of the slab by 0.77 Å, so it doesn't simply lie on the face as that was cut.", "N* moves an atom of the slab by 0.77 Å, so it doesn't simply lie on the face as that was cut."]}, "run_times": ["a search for a fragment's poses with the learned potential PET-MAD (89 atoms): 117 s on 16 vCPUs (AMD EPYC).", "a search for a step's saddles with the learned potential PET-MAD (89 atoms): 451 s on 16 vCPUs (Intel Xeon).", "rev-vdW-DF2 search for a saddle and its ends in our DFT code, with the learned potential PET-MAD choosing the steps (89 atoms): 329 s on 16 vCPUs (AMD EPYC).", "rev-vdW-DF2 relaxation of a slab in our DFT code (87 atoms): 36 s on 16 vCPUs (AMD EPYC).", "rev-vdW-DF2 single point on a slab in our DFT code, with a search for lower electronic states, 3 runs (87 to 89 atoms): 24 to 279 s each on 16 vCPUs (AMD EPYC).", "r²SCAN+rVV10 single point on a slab in our DFT code, with a search for lower electronic states, 2 runs (87 to 89 atoms): 109 to 157 s each on 16 vCPUs (AMD EPYC).", "optB88-vdW single point on a slab in our DFT code, with a search for lower electronic states, 2 runs (87 to 89 atoms): 45 to 533 s each on 16 vCPUs (AMD EPYC, Intel Xeon).", "RPBE single point on a slab in our DFT code, with a search for lower electronic states, 2 runs (87 to 89 atoms): 39 to 45 s each on 16 vCPUs (AMD EPYC).", "searches for saddles and their ends with a learned potential, and not DFT (89 atoms): 25 s on one shared H100.", "rev-vdW-DF2 force constants of an adsorbate by finite differences in our DFT code (89 atoms): 605 s on 16 vCPUs (Intel Xeon)."]}